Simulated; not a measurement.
{"series": "Selective deposition: each inhibitor on TiN(111), with a full layer of NH in the places of the next N", "what_changes": "the inhibitor", "about": "These values are gathered from the members' own records, and the series may have further members that aren't given here. A pair of members is compared in the methods that have both. The methods disagree on it if two put it in opposite orders, each by more than any stated margin, and it's otherwise too close to tell if one is within that margin. Signs are counted likewise. A percentage is null where the mean size is within the margin. Agreement between methods doesn't show that they're right.", "quantities": [{"quantity": "the whole molecule's adsorption energy, in eV", "methods_and_checks": ["Plane-wave PAW DFT on slabs in the DFT code. Learned potentials proposed the structures, r²SCAN+rVV10 converged them, and any other method is a single point on those. Energies have no zero-point terms. The fastest of the searched reactions is taken for each member, by transition-state theory at 250 °C and 10 Pa, so its sort can change along the series. No rate can exceed the gas's collisions with a site. A star marks what is bound to the surface, and an amorphous face is one small patch, whose sites may not be typical. A product can fall back until its by-product leaves, or until a further step uses it up, which is assumed to take a second. An H atom that splits off an arriving molecule on a metal is assumed not to return. This method's transition states missed our check against measurements: r²SCAN+rVV10 put 18 of 19, mostly of small molecules on silicon and metals, lower against the gas than experiments do, and was off by 0.38 eV on average (76% of their mean size, or 3.7 decades in a rate at 250 °C), and rev-vdW-DF2 by 0.30 eV (59%). A second check judged r²SCAN+rVV10's mean errors by pass marks that we fixed beforehand. Its measurements are mostly of small molecules, and its desorptions mostly of weakly bound ones, near 200 K. The 55 free-energy barriers to desorption from metals were 22% off, mostly too high, which passes, but is no better than guessing one value for all (rev-vdW-DF2 was 30% off, mostly too low, and misses). Without Au and Ag r²SCAN+rVV10's error is 32%, which would miss. The 31 on bare oxides and graphite were 18% off, which passes (rev-vdW-DF2 was 29% off, and misses). The 20 prefactors of desorption were 1.5 decades off, mostly too high, which only just passes, but is no better than guessing one value for all. The 16 free-energy barriers to a first reaction on metals were 26% off, mostly too low, which misses (rev-vdW-DF2 was 26% off, mostly too low, and misses). The 14 free-energy barriers to a layer's decomposition on metals were 51% off, mostly too high, which misses, and is no better than guessing one value for all (rev-vdW-DF2 was 50% off, and misses). The worst was four times too high, in a perfect layer that left its fragments no free site, and 3 more layers gave no value. The 10 chances that a precursor reacts at a collision were 4.2 decades off, too high in 8, which misses, and is no better than guessing one value for all (rev-vdW-DF2 was 4.0 decades off, too high in 8, and misses). About half of those references are our estimates from the dose that saturates a face, whereas the calculation is for its best site. The 12 chances that H₂ or CH₄ reacts at a collision with a metal were 1.6 decades off, too high in 12, which passes (rev-vdW-DF2 was 1.0 decades off, too high in 10, and passes). The 43 full layers' densities were 27% off, which misses. On metals the outcome was right for 42 of 43 molecules that react on heating, and 18 of 27 that leave whole, which misses. Another 5 of its slowest cases hadn't ended. No rate was checked for a precursor of Mo, Ru or Hf, on a native oxide, or for any precursor on a layer. These are calculated steps on ideal slabs, and no forecast of whether or where a film grows, even where the methods agree. A rule that we built on such steps called 22 of 50 published cases of selective deposition rightly (44%), where always saying “no selectivity” gets 25."], "members": [{"member": "BuSH [butanethiol]", "r²SCAN+rVV10": -0.6, "rev-vdW-DF2": -0.52, "optB88-vdW": -0.68}, {"member": "SiMe₃(NMe₂) [(dimethylamino)trimethylsilane]", "r²SCAN+rVV10": -0.66, "rev-vdW-DF2": -0.58, "optB88-vdW": -0.78}, {"member": "aniline", "r²SCAN+rVV10": -0.6, "rev-vdW-DF2": -0.5, "optB88-vdW": -0.66}], "agreement": {"margin": 0.03, "all methods": {"on_each_member's_sign": {"agree": 3, "disagree": 0}, "on_each_pair's_order": {"agree": 2, "disagree": 0, "too_close_to_tell": 1}}, "rev-vdW-DF2 against r²SCAN+rVV10": {"on_each_member's_sign": {"agree": 3, "disagree": 0}, "on_each_pair's_order": {"agree": 2, "disagree": 0, "too_close_to_tell": 1}, "mean_difference": 0.0867, "mean_absolute_difference_as_percent_of_the_mean_size": 14.0, "mean_absolute_difference_in_changes_between_members_as_percent_of_their_mean_size": 33.3}, "optB88-vdW against r²SCAN+rVV10": {"on_each_member's_sign": {"agree": 3, "disagree": 0}, "on_each_pair's_order": {"agree": 2, "disagree": 0, "too_close_to_tell": 1}, "mean_difference": -0.0867, "mean_absolute_difference_as_percent_of_the_mean_size": 14.0, "mean_absolute_difference_in_changes_between_members_as_percent_of_their_mean_size": 100.0}}}]}